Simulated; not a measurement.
{"material": "amorphous SiO₂/largely crystalline HfO₂ with an oxide layer of 50% Ba and 50% Pa", "family": "dipole layers between amorphous silica and largely crystalline hafnia", "design": {"dopant": "Ba", "codopant": "Pa", "share": 50}, "added_cations_1e14_per_cm2": {"Ba": 3.63, "Pa": 3.63}, "method": "Learned potentials made this structure. NEP89 quenched the two films, and PET-MAD relaxed them, and then, with every mass set to 25 u, melted the middle of the stack at 5000 K, held it at 3200 K for 4.5 ps, cooled it to 1400 K in 9 ps and then to 100 K, and relaxed it. r²SCAN at 500 eV (PAW, Γ point, dipole correction) then relaxed it for up to 12 steps, towards 0.12 eV/Å. Atoms tagged 0 stayed where the potentials put them, and those tagged 2 moved as one body. The undoped stacks' and crystalline oxides' values were calculated beforehand in the DFT code, with the same PAW files. A threshold shift is the vacuum step of a blank, which is the same stack with a layer of HfO₂, less this stack's.", "check_against_measurements": "This method missed its check: for six elements, differences between mean shifts were 0.32 V off, where 0.25 was allowed and predicting no change gives 0.44. That supports a large change's direction, and not its size. The other quantities are unchecked. No measured shift was compared for Ba. No measured shift was compared for Pa.", "limits": "There is no silicon channel, gate metal or fixed charge, and the layer was put at the interface by hand. The potentials have no explicit long-range electrostatics. PET-MAD's energies favour large dipoles more than r²SCAN's do, so it probably exaggerates differences between layers. The slab's free faces can set its gap. The melt's height is fixed by an assumed volume for each oxide, which the added thickness mostly repeats.", "note": "This is one small glass. Its step scatters from glass to glass by 0.6 to 1.2 V, depending on the layer, so only the mean of many is a prediction. A state's shares are as the DFT code divides it among the atoms, and another division would give other shares.", "zero_of_the_shifts": "The blank only adds HfO₂ to HfO₂, which should shift nothing, yet its vacuum step lies 0.26 ± 0.05 V from that of the stack with no layer, for an unknown cause. So the zero of these shifts is unsure by about that much, and those from the blank were mostly more negative than the measured ones.", "threshold_shift_of_all_cells_V": {"mean": -0.665, "standard_error": 0.073, "cells": 128, "mean_from_the_stack_with_no_layer": -0.401}, "r2SCAN": {"vacuum_step_hafnia_less_silica_eV": -1.615, "slab_gap_eV": 2.228, "highest_filled_state_shares": {"O": 0.94, "Si": 0.04, "Hf": 0.0, "Pa": 0.0, "Ba": 0.02}, "lowest_empty_state_shares": {"O": 0.11, "Si": 0.0, "Hf": 0.01, "Pa": 0.88, "Ba": 0.0}, "threshold_shift_V": 0.512, "largest_force_left_eV_per_angstrom": 0.504, "dopants": {"Ba": {"effective_coordination_number": 6.17, "oxygen_bond_angstrom": 2.816, "share_of_its_oxygens_on_Si": 0.71, "share_of_its_oxygens_on_Hf": 0.25}, "Pa": {"effective_coordination_number": 5.13, "oxygen_bond_angstrom": 2.174, "share_of_its_oxygens_on_Si": 0.5, "share_of_its_oxygens_on_Hf": 0.45}}, "Si_O_Si_bridges": 39, "oxygens_on_one_Si": 18, "O_O_bonds": 0}, "structure_from_the_learned_potentials": {"cell_angstrom": [10.5, 10.5, 30.0], "elements": "O Si O Si O O Si Si O Si O Si O O O O Si O O O O Si Si O O O Si O O O O O Si O O O O Si O O O O Si O O Si Si Si O O O Si O O Si O O O O O O Si Si O O O O O Si Si Si Si O O O O O Hf O Hf O Hf O O O O Hf O O O Hf O O O Hf Hf O O O O O Hf O O O Hf O O O O O Hf Hf Hf Hf Hf Hf O O Hf O O O O Hf Hf O Hf O O Hf O Hf O O O O Hf Hf Hf O O O O O O O O O Pa O Pa Pa O O O O O O O O Ba Ba Ba Pa Ba", "tags": "1100011110000011101010000110011010101000100101000000110010011111111111001212111211112212122112111112212212221221121221222122121222221111221212111111111111111111111111", "positions_angstrom": [[0.193, 4.042, 15.742], [6.254, 1.266, 10.55], [5.775, 4.204, 5.682], [0.482, 7.724, 6.326], [7.397, 4.171, 7.692], [2.856, 3.466, 10.027], [5.169, 6.358, 12.886], [0.342, 5.476, 16.555], [7.613, 6.985, 16.222], [7.151, 4.893, 6.246], [1.87, 5.605, 8.561], [2.647, 4.184, 8.572], [4.549, 8.046, 6.584], [10.038, 4.964, 7.557], [6.846, 2.55, 9.756], [7.791, 5.507, 10.182], [6.499, 6.472, 9.958], [0.224, 9.252, 5.781], [7.248, 7.919, 10.097], [6.677, 8.81, 7.696], [4.652, 1.511, 10.704], [1.114, 0.074, 6.234], [10.056, 5.0, 5.926], [2.691, 8.866, 8.487], [0.391, 0.531, 7.602], [9.355, 4.697, 12.288], [3.058, 1.923, 10.727], [0.072, 7.45, 7.901], [1.223, 1.496, 5.453], [10.417, 5.564, 10.072], [0.205, 6.753, 15.56], [8.544, 4.627, 5.422], [2.318, 9.569, 9.926], [0.797, 4.043, 5.446], [2.374, 2.221, 12.143], [3.434, 2.932, 5.737], [5.62, 6.294, 11.299], [5.918, 7.465, 7.215], [4.088, 4.281, 7.836], [10.306, 6.548, 5.444], [1.329, 2.766, 17.728], [8.363, 1.619, 7.787], [0.286, 5.98, 8.582], [9.63, 9.826, 12.09], [2.669, 10.062, 6.287], [7.241, 7.892, 14.973], [9.507, 0.617, 8.41], [7.537, 9.067, 9.042], [5.611, 6.534, 8.507], [2.092, 7.518, 6.274], [8.942, 9.605, 8.514], [4.738, 3.371, 6.64], [6.764, 10.356, 9.858], [9.791, 1.208, 9.858], [7.131, 2.637, 8.177], [1.788, 3.089, 7.699], [8.448, 8.221, 13.926], [5.706, 2.26, 7.41], [6.842, 6.506, 6.278], [6.223, 6.961, 14.012], [3.378, 9.228, 11.108], [10.459, 8.502, 11.673], [0.075, 2.671, 16.716], [0.889, 7.964, 12.92], [9.104, 2.853, 17.471], [4.74, 4.925, 13.426], [0.916, 8.874, 10.406], [2.331, 0.706, 9.877], [3.868, 8.988, 12.626], [9.153, 5.729, 11.108], [1.808, 2.898, 6.062], [3.081, 8.616, 6.922], [8.471, 0.734, 14.186], [1.958, 8.926, 24.574], [5.401, 7.993, 20.634], [5.458, 8.924, 24.57], [1.805, 5.461, 17.292], [0.223, 6.558, 20.403], [8.994, 7.591, 20.04], [3.709, 2.526, 24.136], [1.809, 2.482, 20.421], [3.551, 1.28, 20.355], [6.868, 2.996, 19.444], [5.196, 5.029, 17.02], [3.711, 3.996, 22.746], [7.21, 3.994, 22.755], [5.462, 4.379, 18.975], [1.967, 6.483, 24.519], [9.486, 5.61, 17.49], [0.208, 3.999, 22.758], [7.208, 2.522, 24.141], [5.367, 9.566, 12.813], [5.467, 0.334, 20.768], [8.958, 6.482, 24.526], [3.604, 6.811, 20.543], [0.194, 1.17, 20.428], [3.662, 0.047, 18.765], [4.987, 8.527, 16.976], [2.094, 5.332, 20.93], [1.962, 3.674, 24.566], [7.212, 1.269, 22.555], [5.415, 9.255, 18.989], [3.716, 6.524, 22.56], [0.2, 1.273, 22.56], [9.165, 2.446, 20.204], [5.461, 5.113, 23.043], [0.206, 9.244, 22.761], [7.211, 6.522, 22.564], [0.42, 7.664, 18.544], [3.707, 9.244, 22.754], [8.956, 3.673, 24.574], [8.785, 4.131, 19.133], [2.1, 4.038, 19.11], [3.71, 7.775, 24.147], [8.842, 7.606, 17.859], [0.208, 7.777, 24.154], [8.958, 5.114, 23.05], [1.998, 10.474, 20.884], [5.459, 1.23, 24.506], [7.208, 7.774, 24.15], [3.707, 1.269, 22.555], [8.943, 0.05, 20.948], [7.21, 9.241, 22.756], [5.46, 6.48, 24.52], [1.746, 9.177, 18.967], [0.207, 2.526, 24.144], [4.03, 2.935, 19.248], [5.459, 10.358, 23.037], [0.21, 6.525, 22.569], [8.956, 8.925, 24.578], [1.957, 10.361, 23.043], [5.456, 3.672, 24.567], [7.16, 6.801, 20.446], [1.822, 7.866, 20.642], [7.249, 5.489, 18.868], [8.809, 5.291, 20.954], [1.956, 1.234, 24.511], [8.956, 10.362, 23.044], [7.387, 1.203, 20.299], [1.961, 5.115, 23.044], [0.382, 0.092, 18.816], [8.954, 1.231, 24.517], [6.721, 9.44, 15.226], [5.457, 5.368, 20.83], [2.927, 9.57, 13.858], [6.989, 1.294, 12.005], [3.574, 8.002, 18.861], [6.682, 1.802, 16.027], [9.368, 7.329, 11.43], [1.253, 8.498, 14.935], [2.064, 9.026, 16.749], [3.814, 6.784, 16.936], [8.202, 0.569, 16.392], [6.957, 0.228, 18.559], [3.667, 5.496, 18.974], [0.23, 4.736, 19.444], [3.884, 7.355, 12.782], [2.836, 6.969, 15.151], [9.207, 9.254, 16.768], [7.019, 8.054, 18.707], [10.384, 1.3, 15.918], [10.003, 2.092, 11.993], [2.271, 4.767, 12.666], [4.35, 0.256, 15.841], [7.561, 9.914, 12.891], [6.961, 4.421, 15.172]]}, "structure_after_r2SCAN": {"cell_angstrom": [10.5, 10.5, 30.0], "elements": "O Si O Si O O Si Si O Si O Si O O O O Si O O O O Si Si O O O Si O O O O O Si O O O O Si O O O O Si O O Si Si Si O O O Si O O Si O O O O O O Si Si O O O O O Si Si Si Si O O O O O Hf O Hf O Hf O O O O Hf O O O Hf O O O Hf Hf O O O O O Hf O O O Hf O O O O O Hf Hf Hf Hf Hf Hf O O Hf O O O O Hf Hf O Hf O O Hf O Hf O O O O Hf Hf Hf O O O O O O O O O Pa O Pa Pa O O O O O O O O Ba Ba Ba Pa Ba", "tags": "1100011110000011101010000110011010101000100101000000110010011111111111001212111211112212122112111112212212221221121221222122121222221111221212111111111111111111111111", "positions_angstrom": [[0.441, 3.197, 14.992], [6.171, 1.28, 10.547], [5.775, 4.204, 5.682], [0.482, 7.724, 6.326], [7.397, 4.171, 7.692], [2.835, 3.469, 10.019], [4.901, 6.061, 12.627], [0.527, 4.648, 15.863], [7.808, 6.367, 15.506], [7.151, 4.893, 6.246], [1.87, 5.605, 8.561], [2.647, 4.184, 8.572], [4.549, 8.046, 6.584], [10.038, 4.964, 7.557], [6.832, 2.524, 9.756], [7.803, 5.44, 9.99], [6.527, 6.42, 9.897], [0.224, 9.252, 5.781], [7.23, 7.9, 10.09], [6.677, 8.81, 7.696], [4.577, 1.501, 10.606], [1.114, 0.074, 6.234], [10.056, 5.0, 5.926], [2.691, 8.866, 8.487], [0.391, 0.531, 7.602], [9.148, 4.539, 12.199], [2.988, 1.918, 10.669], [0.072, 7.45, 7.901], [1.223, 1.496, 5.453], [10.441, 5.297, 10.015], [0.309, 5.998, 14.992], [8.544, 4.627, 5.422], [2.274, 9.602, 9.865], [0.797, 4.043, 5.446], [2.259, 2.133, 12.069], [3.434, 2.932, 5.737], [5.688, 6.118, 11.22], [5.918, 7.465, 7.215], [4.088, 4.281, 7.836], [10.306, 6.548, 5.444], [1.896, 1.824, 16.751], [8.363, 1.619, 7.787], [0.286, 5.98, 8.582], [9.309, 9.629, 11.685], [2.669, 10.062, 6.287], [7.053, 7.393, 14.558], [9.507, 0.617, 8.41], [7.537, 9.067, 9.042], [5.611, 6.534, 8.507], [2.092, 7.518, 6.274], [8.942, 9.605, 8.514], [4.738, 3.371, 6.64], [6.745, 10.319, 9.944], [9.797, 1.21, 9.847], [7.131, 2.637, 8.177], [1.788, 3.089, 7.699], [7.839, 7.689, 13.153], [5.706, 2.26, 7.41], [6.842, 6.506, 6.278], [5.746, 6.544, 13.969], [3.346, 9.271, 11.022], [10.332, 8.404, 11.465], [0.538, 1.725, 15.871], [0.625, 8.001, 12.829], [9.632, 1.819, 16.776], [4.437, 4.598, 13.017], [0.894, 8.877, 10.336], [2.268, 0.725, 9.784], [3.713, 8.731, 12.481], [9.122, 5.535, 10.967], [1.808, 2.898, 6.062], [3.081, 8.616, 6.922], [8.46, 0.335, 13.89], [2.21, 7.878, 23.852], [5.665, 6.94, 19.923], [5.71, 7.876, 23.848], [2.023, 4.579, 16.534], [0.499, 5.536, 19.662], [9.29, 6.571, 19.356], [3.961, 1.478, 23.414], [2.047, 1.472, 19.571], [3.814, 0.335, 19.682], [7.159, 2.028, 18.744], [5.451, 4.197, 16.24], [3.963, 2.948, 22.023], [7.462, 2.946, 22.032], [5.744, 3.39, 18.155], [2.219, 5.435, 23.796], [9.664, 4.68, 16.8], [0.46, 2.951, 22.035], [7.46, 1.474, 23.418], [5.223, 9.25, 12.779], [5.73, -0.671, 20.096], [9.21, 5.434, 23.803], [3.889, 5.739, 19.807], [0.421, 0.187, 19.732], [3.933, -0.927, 18.169], [5.258, 7.652, 16.357], [2.374, 4.267, 20.188], [2.214, 2.626, 23.844], [7.464, 0.221, 21.832], [5.675, 8.238, 18.314], [3.969, 5.476, 21.838], [0.453, 0.225, 21.837], [9.418, 1.463, 19.491], [5.713, 4.065, 22.32], [0.458, 8.196, 22.038], [7.463, 5.474, 21.841], [0.699, 6.736, 17.844], [3.959, 8.196, 22.031], [9.208, 2.625, 23.852], [9.044, 3.155, 18.404], [2.403, 3.064, 18.311], [3.962, 6.727, 23.424], [9.122, 6.747, 17.104], [0.46, 6.729, 23.431], [9.21, 4.066, 22.328], [2.249, 9.483, 20.199], [5.712, 0.182, 23.784], [7.461, 6.726, 23.428], [3.959, 0.221, 21.832], [9.174, -0.943, 20.23], [7.463, 8.193, 22.034], [5.712, 5.432, 23.797], [2.033, 8.223, 18.436], [0.459, 1.478, 23.422], [4.331, 1.92, 18.5], [5.711, 9.31, 22.315], [0.462, 5.477, 21.846], [9.208, 7.877, 23.856], [2.209, 9.313, 22.321], [5.708, 2.624, 23.844], [7.438, 5.787, 19.72], [2.09, 6.804, 20.005], [7.487, 4.514, 18.129], [9.084, 4.247, 20.205], [2.209, 0.186, 23.788], [9.209, 9.314, 22.322], [7.63, 0.254, 19.666], [2.214, 4.067, 22.322], [0.636, -0.879, 18.142], [9.207, 0.183, 23.795], [6.897, 9.006, 14.963], [5.7, 4.319, 20.077], [2.812, 9.22, 13.729], [6.767, 1.228, 12.055], [3.81, 6.998, 18.176], [6.854, 1.268, 15.807], [9.442, 7.128, 11.137], [1.119, 8.164, 14.845], [2.354, 8.462, 16.351], [4.039, 5.894, 16.157], [8.33, -0.044, 15.972], [7.208, -0.702, 17.898], [3.94, 4.487, 18.184], [0.521, 3.718, 18.643], [3.676, 7.097, 12.351], [2.804, 6.5, 14.701], [9.554, 8.464, 16.066], [7.354, 7.142, 18.062], [10.9, 0.357, 15.041], [10.127, 1.707, 12.098], [1.879, 4.751, 12.512], [4.36, -0.19, 15.611], [7.338, 9.639, 12.551], [7.06, 3.802, 14.196]]}, "run_times": ["melt and quench of 2 cells with the learned potential PET-MAD, 64 runs (166 atoms): 2,533 to 7,048 s each on 4 vCPUs (AMD EPYC, Intel Xeon).", "r²SCAN relaxation, 128 runs (166 atoms): 292 to 1,799 s each on 16 vCPUs (AMD EPYC, Intel Xeon).", "HSE06 single point, 4 runs (166 atoms): 450 to 884 s each on 16 vCPUs (AMD EPYC, Intel Xeon)."]}